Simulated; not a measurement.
{"film": "amorphous Ga–Zn oxide (Ga:Zn = 2:1)", "defect": "one added H", "method": "Plane-wave PAW DFT in VASP 6.6.1, with the potentials In_d, Ga_d_GW, Zn, O and H, at 450 eV, in a periodic amorphous cell of about 72 metal atoms, made self-consistent at the one k-point (¼, ¼, ¼). Each run begins with a rough one in PBEsol, which in a charged cell gives a BRMIX warning, as it starts from neutral atoms. Every run is a single point at a structure that r²SCAN relaxed in our DFT code, in a cell that a learned potential had quenched. A defect's structure is a minimum from a search about one site. It needn't be the lowest there, nor its charge the stable one. The cell has one defect for about 100 O, and a uniform background cancels any charge. Its O are matched to the perfect film's by the least movement, which also names any vacant site, and a distance from the defect is from the nearest of that site and its H. r²SCAN and LAK are meta-GGAs, and HSE06 is a screened hybrid. A shift is a core electron's binding energy, as XPS sees it, less its element's mean in the perfect cell. An initial-state shift has no hole, and is that of the depth of r²SCAN's 1s level, for the metals too. A shift with the hole comes from the cost in total energy of taking an electron from one atom's O 1s, In 3d, Ga 2p or Zn 2p shell and out of the cell, while the valence electrons relax, without spin, and the atoms and the other core electrons are held. That cost less the 1s level's depth is set against its mean over eight O, or two atoms of that metal, drawn at random from the perfect cell, and the difference is added to the initial-state shift. A defect's cell is aligned with the perfect one on the levels of the half of the atoms that lie furthest from the defect. The atoms described are any hydroxyl's O, the nearest metal to any H on metal and, where electrons are trapped, the nearby metal or pair of metals whose spheres gain most s electrons in r²SCAN. Beside an H, those must also match the metals that hold the electrons in our DFT code. If that leaves no O or no metal, the most changed one is added, which is that within 4 Å whose 1s level the defect moves most, up or down. In, Ga and Zn count as bonded to O within 2.65, 2.35 and 2.5 Å, and to H within 2.45, 2.2 and 2.25, and H to O within 1.3.", "film's_making": "The film is modelled by 8 cubic, periodic and stoichiometric cells of 168 atoms, with no surface and no hydrogen of their own. A learned potential cooled each from a melt, at 10 K/ps from 1,900 to 700 K, at no pressure. r²SCAN relaxed the cells to zero pressure, though a cube keeps a shear stress of about 1 GPa, and aged them: it put a vacancy (neutral, and +2) or a proton at each O, or a hydride beside each metal atom, relaxed, undid that and relaxed again, and kept any form that was over 0.04 eV lower with no O–O or metal–metal bond. A wider search can still find lower ones. A sputtered or ALD film isn't made so, and its structure may differ.", "known_errors": "An initial-state shift can have the wrong sign beside a defect: in our first 450 or so defects, r²SCAN's hole added 0.4 to 1.0 eV at a hydroxyl, and took 0.3 to 1.0 eV from a metal with trapped electrons, 0.2 ± 0.1 from a hydride's metal and 0.1 ± 0.2 from an O beside a vacancy. Beside a charged defect that was alone, with no free carriers, the shifts would be roughly 0.2 eV higher for each positive charge and lower for each negative one, which can be 100% of them, and that isn't added. The few drawn atoms leave the zero of the shifts with a hole unsure by about 0.04 eV, or 8% of a shift of 0.5 eV. In five defects' cells, a cutoff of 600 eV or four k-points moved r²SCAN's shifts by at most 0.01 eV, or 2% of their mean size. Between gases, such shifts were within about 5% of those of PySCF with all electrons, though each metal had only two or three gases. No larger cell was tried, and no second code has repeated a film.", "lab_check": "Against hydroxyls' measured O 1s shifts in eight crystalline hydroxides and oxyhydroxides, r²SCAN's were 14% (0.16 eV) off on average, mostly too small, which passes our bar of 25%. LAK's and HSE06's were 12% off. In amorphous InGaZnO₄, ZnGa₂O₄ and ZnAl₂O₄, seven separations of O 1s from a metal's line, less the same in that metal's own oxide, were 92% (0.23 eV) off in r²SCAN, which misses that bar, though the sources themselves scatter by 0.1 to 0.3 eV. The shifts of metal–metal bonds in GaSe and InSe had the right sign and were 33% too small, but are too few for a test. No shift at a vacancy or a hydride was checked.", "series": "XPS shifts: added H atoms in amorphous Ga–Zn oxide (Ga:Zn = 2:1)", "cell": {"name": "cell 2, site 126", "atoms_with_no_defect": "Ga48 Zn24 O96", "side_Å": 12.77, "film's_density_g/cm³": 5.08}, "charge": "+1", "hydrogen_is": "a hydroxyl", "atoms_within_4_Å_of_the_defect_or_described_below,_by_their_numbers_in_this_cell,_xyz_in_Å": "H 168: 0.00 0.00 0.00; O 101: 0.41 -0.61 -0.70; O 83: -0.17 1.18 1.05; Zn 53: 1.07 0.82 -1.79; Zn 63: 2.20 -0.98 0.28; O 126: 0.40 -1.36 2.05; Zn 48: -0.77 -2.01 -1.36; Ga 24: -0.44 0.28 2.62; O 93: -0.20 2.41 -1.29; O 82: 2.60 0.88 -0.38; Zn 71: 1.59 2.26 0.83; Ga 34: -1.38 2.52 0.32; O 135: -2.51 -1.23 -1.51; O 74: -2.59 1.80 -0.99; Ga 8: -0.27 -3.01 1.58; O 119: -1.06 -3.47 0.01; O 122: -2.17 -0.31 3.05; O 107: -1.51 0.80 -3.49; Ga 46: -1.54 2.44 -2.65; O 140: 2.93 -2.44 -0.88; O 85: 0.43 -3.22 -2.24", "atoms": [{"line": "O 1s of atom 101", "is": "a hydroxyl's O", "neighbours_(and_how_many_O_each_metal_has)": "Zn at 1.91 Å (4 O), Zn at 1.95 Å (4 O), Zn at 2.07 Å (4 O); H at 1.017 Å", "from_the_defect_Å": 1.02, "in_the_perfect_film": "Zn at 1.81 Å (4 O), Zn at 1.84 Å (4 O), Zn at 1.91 Å (5 O)", "moved_from_there_Å": 0.37, "initial-state_shift_in_r²SCAN_eV": 0.84, "of_which_the_change_from_the_perfect_film_eV": 2.07, "shift_with_the_hole_eV": {"r²SCAN": 1.23, "LAK": 1.29, "HSE06": 1.23}}, {"line": "Zn 2p of atom 53", "is": "the most changed metal within 4 Å", "neighbours": "O at 1.87, 1.91, 2.08 and 2.10 Å; nearest metal Ga at 2.68 Å", "from_the_defect_Å": 2.24, "in_the_perfect_film": "O at 1.81, 1.90, 2.14 and 2.16 Å; nearest metal Ga at 2.71 Å", "moved_from_there_Å": 0.06, "initial-state_shift_in_r²SCAN_eV": 0.67, "of_which_the_change_from_the_perfect_film_eV": 0.69, "shift_with_the_hole_eV": {"r²SCAN": 0.54, "LAK": 0.52, "HSE06": 0.56}}], "other_atoms_within_4_Å": {"columns": "the atom (and its neighbours), its distance from the defect in Å, its initial-state shift in r²SCAN, and the change in that from the perfect film, in eV", "rows": ["O 83 (Ga2Zn) 1.59 -0.11 0.47", "Zn 63 (4 O, was 5 O) 2.43 0.16 0.59", "O 126 (Ga2Zn, was Ga2Zn2) 2.49 0.06 -0.01", "Zn 48 (4 O) 2.54 0.20 0.62", "Ga 24 (5 O, was 4 O) 2.67 -0.06 0.12", "O 93 (Ga3Zn) 2.74 -0.38 0.11", "O 82 (GaZn3) 2.77 0.14 0.43", "Zn 71 (4 O) 2.88 0.04 0.29", "Ga 34 (6 O) 2.89 -0.15 0.16", "O 135 (Ga2Zn) 3.17 0.35 0.16", "O 74 (Ga3) 3.30 -0.52 0.11", "Ga 8 (4 O) 3.41 0.05 0.03", "O 119 (Ga3Zn) 3.63 0.20 0.13", "O 122 (Ga3) 3.75 0.39 -0.03", "O 107 (Ga2Zn) 3.88 -0.06 0.09", "Ga 46 (5 O) 3.91 -0.35 0.08", "O 140 (Ga2Zn) 3.92 -0.21 0.34", "O 85 (Ga2Zn) 3.95 -0.11 0.36"]}, "initial-state_shifts_in_r²SCAN_of_the_cell's_95_O_other_than_a_hydroxyl's": {"mean_change_from_the_perfect_film_of_the_11_within_4_Å_eV": 0.2, "greatest_eV": {"here": 0.93, "at_the_same_sites_in_the_perfect_film": 0.93}, "number_over_+0.8_eV": {"here": 3, "at_the_same_sites_in_the_perfect_film": 3}}, "rough_addition_to_the_shifts_beside_the_defect_if_it_were_alone,_with_no_background_or_free_carriers,_as_a_point_charge_in_the_film's_calculated_static_permittivity_eV": 0.25, "mean_seconds_for_one_hole_on_16_vCPUs,_with_the_last_two_starting_from_r²SCAN's_orbitals": {"the start in PBEsol": 301, "r²SCAN": 366, "LAK": 388, "HSE06": 2841}, "run_times": ["r²SCAN ground state, with core levels and field gradients, in VASP, 2 runs (168 to 169 atoms): 451 to 558 s each on 16 vCPUs (AMD EPYC, Intel Xeon).", "single points with a core hole in r²SCAN, then LAK, then HSE06, in VASP, 2 runs (169 atoms): 3,806 to 3,989 s each on 16 vCPUs (AMD EPYC).", "LAK ground state, with core levels and field gradients, in VASP (169 atoms): 747 s on 16 vCPUs (AMD EPYC).", "HSE06 ground state, with core levels and field gradients, in VASP (169 atoms): 3,440 s on 16 vCPUs (Intel Xeon)."]}